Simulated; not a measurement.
{"formula": "Sc3Ni2Ga7", "space_group": "Cmmm", "property": "electric field gradients and quadrupole couplings", "method": {"name": "r²SCAN", "program": "our DFT code", "known_error": "In our tests on 74 crystals, 83 quadrupole couplings of various elements lay typically 10% from the measured ones, and within 25% four times in five, though small ones can be far off."}, "notes": ["The gradients are for atoms at rest. Vzz is the tensor's principal value of largest size. A coupling is the size of eQVzz/h, for the isotope's tabulated quadrupole moment Q (Stone, IAEA, INDC(NDS)-0833, 2021). A site's number counts its element's sites in the structure's order.", "The gradient at Ni is less sure than the known error says. In our repeats of gradients over 0.3 × 10²¹ V/m² that passed our other checks, our DFT code's and VASP's sizes differed by over a quarter at 17 of 48 sites of Ni and 12 of 44 of Ir, against 4% of all others."], "caution": "Some of these results are doubtful; see the notes after them.", "values": {"sites": {"Sc1": {"Vzz_1e21_V_per_m2": -0.26, "asymmetry": 0.85, "isotope": "45Sc", "quadrupole_coupling_size_MHz": 1.41, "highest_NQR_line_MHz": 0.278}, "Sc2": {"Vzz_1e21_V_per_m2": 0.82, "asymmetry": 0.21, "isotope": "45Sc", "quadrupole_coupling_size_MHz": 4.35, "highest_NQR_line_MHz": 0.928}, "Ni": {"Vzz_1e21_V_per_m2": -1.27, "asymmetry": 0.11, "isotope": "61Ni", "quadrupole_coupling_size_MHz": 4.97, "highest_NQR_line_MHz": 2.49}, "Ga1": {"Vzz_1e21_V_per_m2": 6.08, "asymmetry": 0.01, "Vzz_axis": "along b", "isotope": "69Ga", "quadrupole_coupling_size_MHz": 25.1, "highest_NQR_line_MHz": 12.6}, "Ga2": {"Vzz_1e21_V_per_m2": -4.98, "asymmetry": 0.88, "Vzz_axis": "along b (towards a neighbouring Ni)", "isotope": "69Ga", "quadrupole_coupling_size_MHz": 20.6, "highest_NQR_line_MHz": 11.5}, "Ga3": {"Vzz_1e21_V_per_m2": 9.67, "asymmetry": 0.49, "Vzz_axis": "along c", "isotope": "69Ga", "quadrupole_coupling_size_MHz": 40.0, "highest_NQR_line_MHz": 20.8}, "Ga4": {"Vzz_1e21_V_per_m2": 9.94, "asymmetry": 0.59, "Vzz_axis": "along a", "isotope": "69Ga", "quadrupole_coupling_size_MHz": 41.1, "highest_NQR_line_MHz": 21.7}}}, "structure": {"cell": {"a": 4.005, "b": 24.995, "c": 3.972}, "sites": [["Sc", "2a", 0, 0, 0], ["Sc", "4j", 0, 0.318, 0.5], ["Ni", "4i", 0, 0.1313, 0], ["Ga", "2c", 0.5, 0, 0.5], ["Ga", "4i", 0, 0.2226, 0], ["Ga", "4i", 0, 0.416, 0], ["Ga", "4j", 0, 0.0838, 0.5]], "relaxed_in": "r²SCAN", "starting_structure": "a calculated one from the Alexandria database"}, "ground_state": {"method": "r²SCAN", "program": "our DFT code", "energy_above_hull_meV_per_atom": 52, "magnetic_order": "none"}, "notes_on_the_results": {"notes": ["By Löwdin's projections, Ga1's p orbital along the axis of Vzz holds 0.62 electrons, and the two across it 0.77 each on average; Ga3's p orbital along the axis of Vzz holds 0.65 electrons, and the two across it 0.85 each on average; Ga4's p orbital along the axis of Vzz holds 0.65 electrons, and the two across it 0.85 each on average. These counts move charge from anions to cations, so they compare only between sites with like neighbours, and to about 0.03 electron. In our tests such counts followed large changes of a gradient, but not always those of about 10%.", "At Sc1, Sc2 and Ni, a coarser mesh of k-points may change the gradient by up to a quarter, or by 0.04 × 10²¹ V/m² where it is small.", "Where the asymmetry is near 1, Vzz's sign and axis say little.", "The remaining notes are on the crystal's structure and ground state.", "The crystal's relaxation began in space group P2/m with 12 atoms in the primitive cell, and ended within 0.03 Å of the higher symmetry of space group Cmmm."]}, "run_times": {"this_property": ["Our DFT code, r²SCAN single point with electric field gradients, 2 runs (12 atoms): 15 s (432 k-points) and 23 s (960 k-points) on 16 vCPUs (AMD EPYC).", "Our DFT code, r²SCAN single point (12 atoms, 432 k-points): 19 s on 16 vCPUs (Intel Xeon).", "Together these used 15 vCPU-minutes."]}}